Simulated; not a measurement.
{"formula": "Li2HfTiPt2Ga2", "space_group": "P-4m2", "property": "effective masses", "method": {"name": "r²SCAN without spin–orbit coupling or phonons, as the bare bands' conductivity masses, averaged over each edge's carriers at 300 K", "program": "The DFT code and BoltzTraP2 26.3.1", "known_error": "In our tests against HSE06 with spin–orbit coupling, r²SCAN's mean masses were 8% off for the electrons of 12 semiconductors and 13% off for the holes of nine, which were mostly too light."}, "notes": ["A carrier's mass is the harmonic mean over directions.", "The distance to the next band is the least at one k-point, among the states within 0.1 eV of the edge.", "Spin–orbit coupling on its heavy atoms can change the masses markedly.", "Coordinates of k are in the reciprocal axes of the conventional cell.", "The remaining notes are on the crystal's structure and ground state.", "In an intermetallic compound, boride, carbide or silicide of a transition metal, the gap in r²SCAN can be too wide as well as too narrow."], "caution": "Some of these results are doubtful; see the notes after them.", "values": {"electron_mass_mₑ": 1.5, "electron_masses_by_direction_mₑ": {"in the ab plane": 1.8, "along c": 1.1}, "electron_density_of_states_mass_mₑ": 1.4, "effective_density_of_conduction_states_at_300_K_per_cm3": 4.1e+19, "conduction_bottom_at": "M", "distance_to_the_next_conduction_band_eV": 0.01, "hole_mass_mₑ": 0.96, "hole_masses_by_direction_mₑ": {"in the ab plane": 0.88, "along c": 1.2}, "hole_density_of_states_mass_mₑ": 5.9, "effective_density_of_valence_states_at_300_K_per_cm3": 3.6e+20, "valence_top_at": "near k = (0.33, 0, 0)", "distance_to_the_next_valence_band_eV": 0.02}, "structure": {"cell": {"a": 4.37, "c": 6.203}, "sites": [["Li", "2g", 0, 0.5, 0.2658], ["Hf", "1a", 0, 0, 0], ["Ti", "1c", 0.5, 0.5, 0.5], ["Pt", "2g", 0, 0.5, 0.7421], ["Ga", "1b", 0.5, 0.5, 0], ["Ga", "1d", 0, 0, 0.5]], "relaxed_in": "r²SCAN", "starting_structure": "a calculated one from the Open Quantum Materials Database"}, "ground_state": {"method": "r²SCAN", "program": "dft", "energy_above_hull_meV_per_atom": 4, "magnetic_order": "none"}, "notes_on_the_results": {"notes": ["HSE06 puts the conduction bottom at Γ, so the electrons' masses may differ from these."]}, "run_times": {"this_property": ["r²SCAN single point with band energies, 2 runs (8 atoms, 72 k-points): 6 s (bands at 1 k-point) and 13 s (bands at 60 k-points) on 4 vCPUs (Intel Xeon).", "r²SCAN single point with band energies, 5 runs (8 atoms, 72 k-points): from 9 s (bands at 262 k-points) to 26 s (bands at 320 k-points) on 16 vCPUs (Intel Xeon), summing to 89 s.", "BoltzTraP2, band interpolation and Boltzmann transport (8 atoms, 9 bands, 810 irreducible k-points): 32 s on 4 vCPUs (AMD EPYC).", "Together these used 27 vCPU-minutes."]}}